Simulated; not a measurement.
{"formula": "Ni8Zn2As", "space_group": "Immm", "property": "electric field gradients and quadrupole couplings", "method": {"name": "r²SCAN", "program": "our DFT code", "known_error": "In our tests on 74 crystals, none a known magnet or with a U, 83 quadrupole couplings lay typically 10% from the measured ones, but small ones can be far off, and in four salts with nearly degenerate d orbitals Fe's Mössbauer splittings were mostly 1.6 to 3 times too large."}, "notes": ["The gradients are for atoms at rest. Vzz is the tensor's principal value of largest size. A coupling is the size of eQVzz/h, for the isotope's tabulated quadrupole moment Q (Stone, IAEA, INDC(NDS)-0833, 2021). A site's number counts its element's sites in the structure's order.", "The gradients are those of the magnetic state, whose order, uneven filling of the orbitals or slight distortion can give a site a gradient or an asymmetry that the structure's symmetry forbids. Where it makes a site's atoms differ, the largest is given. An NQR line leaves out the hyperfine field of that order, which would split it."], "caution": "Some of these results are doubtful; see the notes after them.", "structure": {"cell": {"a": 4.052, "b": 5.183, "c": 12.128}, "sites": [["Ni", "4g", 0, 0.2575, 0], ["Ni", "4i", 0, 0, 0.1775], ["Ni", "8l", 0, 0.2408, 0.3516], ["Zn", "4j", 0.5, 0, 0.3191], ["As", "2b", 0, 0.5, 0.5]], "relaxed_in": "r²SCAN", "starting_structure": "a calculated one from the Alexandria database"}, "values": {"sites": {"Ni1": {"Vzz_1e21_V_per_m2": -2.23, "asymmetry": 0.99, "isotope": "61Ni", "quadrupole_coupling_size_MHz": 8.73, "highest_NQR_line_MHz": 5.03}, "Ni2": {"Vzz_1e21_V_per_m2": -0.77, "asymmetry": 0.01, "isotope": "61Ni", "quadrupole_coupling_size_MHz": 3.03, "highest_NQR_line_MHz": 1.52}, "Ni3": {"Vzz_1e21_V_per_m2": 1.26, "asymmetry": 0.68, "isotope": "61Ni", "quadrupole_coupling_size_MHz": 4.92, "highest_NQR_line_MHz": 2.65}, "Zn": {"Vzz_1e21_V_per_m2": -0.81, "asymmetry": 0.58, "isotope": "67Zn", "quadrupole_coupling_size_MHz": 2.38, "highest_NQR_line_MHz": 0.675}, "As": {"Vzz_1e21_V_per_m2": 10.5, "asymmetry": 0.01, "Vzz_axis": "along a", "isotope": "75As", "quadrupole_coupling_size_MHz": 79.1, "highest_NQR_line_MHz": 39.5}}}, "ground_state": {"method": "r²SCAN", "program": "our DFT code", "energy_above_hull_meV_per_atom": 88, "magnetic_order": "antiferromagnetic", "kind_of_order_is_decided_in_this_method": false}, "notes_on_the_results": {"notes": ["By Löwdin's projections, As's p orbital along the axis of Vzz holds 1.26 electrons, and the two across it 1.32 each on average. These counts move charge from anions to cations, so they compare only between sites with like neighbours, and to about 0.03 electron. In our tests an imbalance of under 0.2 electron followed the gradient poorly.", "The gradient at Ni1, Ni2 and Ni3 is less sure than the known error says. In our repeats of gradients over 0.3 × 10²¹ V/m² that passed our other checks, our DFT code's and VASP's sizes differed by over a quarter at 17 of 48 sites of Ni and 12 of 44 of Ir, against 4% of all others.", "At Ni1, Ni2, Ni3 and Zn, a coarser mesh of k-points may change the gradient by up to a quarter, or by 0.04 × 10²¹ V/m² where it is small.", "Where the asymmetry is near 1, Vzz's sign and axis say little.", "The remaining notes are on the crystal's structure and ground state.", "The magnetic order is undecided, since the lowest states are too close to rank with confidence. DFT often gives a metal weak moments that the real one lacks, so this one's may not be real."]}, "run_times": {"this_property": ["Our DFT code, r²SCAN single point with electric field gradients, 2 runs (22 atoms, spin-polarised): 40 s (336 k-points) and 3.5 min (792 k-points) on 16 vCPUs.", "Our DFT code, r²SCAN single point (22 atoms, 384 k-points, spin-polarised): 3.1 min on 16 vCPUs (Intel Xeon).", "Together these used 2.0 vCPU-hours."]}}